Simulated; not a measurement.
{"formula": "Sn2P2S6", "space_group": "R-3", "property": "dielectric response", "method": {"name": "r²SCAN perturbation theory for the field, and r²SCAN+rVV10 finite displacements for the vibrations, at 0 K", "program": "dft", "known_error": "In our tests against measurements, in r²SCAN, electronic permittivities of main-group and closed-shell compounds were typically 4% too high (65 crystals), and static ones from 20 to 40 were 16% off (20, mostly measured at room temperature)."}, "notes": ["The indices and the reflectance, at normal incidence, hold well below the gap and above the vibrations, and the polarisability is by Clausius and Mossotti's relation. A single permittivity is a mean over directions, and the single index and the reflectance follow from the mean electronic permittivity. The principal indices are listed lowest first, and the birefringence is their spread.", "Tensors have x along a and y in the plane of a and b, and a Born tensor is that of the atom at its site's listed position, with a row for each direction of the field.", "The listed frequencies are harmonic, at Γ and transverse, with each degenerate set given once. Stability away from Γ wasn't calculated.", "The values leave out spin–orbit coupling.", "The remaining notes are on the crystal's structure and ground state.", "The gap in r²SCAN+rVV10 is typically 20 to 30% too narrow, by our tests."], "caution": "The crystal's structure or ground state is in some doubt; see the notes after the results.", "structure": {"cell": {"a": 6.586, "c": 19.21}, "sites": [["Sn", "6c", 0, 0, 0.1885], ["P", "6c", 0, 0, 0.4425], ["S", "18f", 0.0746, 0.3271, 0.5866]], "relaxed_in": "r²SCAN+rVV10", "starting_structure": "a calculated one from the Materials Project"}, "values": {"static_permittivity": 32.8, "electronic_permittivity": 7.54, "ionic_permittivity": 25.2, "refractive_index": 2.75, "principal_refractive_indices": [2.149, 3.001, 3.001], "birefringence": 0.852, "reflectance_below_the_gap": 0.217, "electronic_polarisability_Å3_per_formula_unit": 39.4, "static_permittivity_tensor": [[46.4, 0, 0], [0, 46.4, 0], [0, 0, 5.56]], "electronic_permittivity_tensor": [[9.01, 0, 0], [0, 9.01, 0], [0, 0, 4.62]], "born_charges_e": [{"site": "Sn", "mean": 3.64, "tensor": [[4.65, 0.21, 0], [-0.21, 4.65, 0], [0, 0, 1.62]]}, {"site": "P", "mean": 2.39, "tensor": [[3.48, -0.26, 0], [0.26, 3.48, 0], [0, 0, 0.22]]}, {"site": "S", "mean": -2.01, "tensor": [[-2.23, 0.53, -0.03], [0.49, -3.19, 0.3], [-0.18, 0.05, -0.61]]}], "infrared_active_frequencies_cm-1": [73, 113, 159, 162, 230, 282, 423, 554], "permittivity_that_each_adds": [23.6, 0.25, 0.0, 0.53, 0.13, 0.06, 0.0, 0.69], "other_optical_frequencies_cm-1": [48, 83, 106, 130, 168, 212, 248, 368, 530, 560], "highest_polar_longitudinal_frequency_cm-1": 588}, "measured": ["Measured on Sn2P2S6 (Pc): refractive index 2.8 (single crystal, at 1313 nm).", "Measured on Sn2P2S6 (ferroelectric, Pc): static permittivity 300 (single crystal, along x-axis, 298 K, eps11, at 1 kHz, brown crystal).", "Measured on Sn2P2S6 (ferroelectric, Pc): static permittivity 230 (single crystal, along x-axis, 298 K, eps11, at 1 kHz, nominally pure yellow crystal)."], "ground_state": {"method": "r²SCAN+rVV10", "program": "dft", "energy_above_hull_meV_per_atom": 65, "magnetic_order": "none"}, "notes_on_the_results": {"notes": ["Of the 25.2 that the ions add to the mean permittivity, 23.6 comes from the vibration at 73 cm⁻¹ (kinetic energy 51% Sn and 42% S). The polar vibrations' mean frequency, weighted by what each adds and taken over inverse squares, is 75 cm⁻¹.", "The lowest optical vibration's kinetic energy is 86% Sn and 14% S, and the highest one's 78% P and 22% S.", "The structure's symmetry forbids piezoelectricity.", "The remaining notes are on the crystal's structure and ground state.", "The crystal lies 65 meV per atom above another structure of this formula, a measured one (COD 7222638) in space group Pc."]}, "run_times": {"this_property": ["r²SCAN+rVV10 finite-difference Γ-point phonons with their ground state (10 atoms, 4×4×4 k-mesh): 58 s on 16 vCPUs (Intel Xeon).", "r²SCAN DFPT permittivity and Born charges with their ground state (10 atoms, 4×4×4 k-mesh, further k-points of its own for the field's response): 12 s on 16 vCPUs (AMD EPYC).", "Together these used 19 vCPU-minutes."]}}